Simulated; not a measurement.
{"formula": "Mg2FeRuP2", "space_group": "Ibam", "property": "Mössbauer parameters", "of": {"nucleus": "99Ru"}, "method": {"name": "r²SCAN", "program": "dft", "known_error": "In our tests its isomer shifts missed 11 measured ones by 0.06 mm/s on average, of a range of 1.9."}, "notes": ["The parameters are for atoms at rest. Velocities are for the γ ray of 89.4 keV. The coupling is eQVzz, for the excited level's tabulated quadrupole moment Q of +231 mb (Stone, IAEA, INDC(NDS)-0833, 2021).", "The hyperfine field rests on the calculated magnetic order, leaves out its orbital and dipolar parts, which can be as large, and isn't given as a value. In our tests on two oxides, with parallel spins, it was 0.9 and 2.9 times the measured one.", "The isomer shift is against Ru metal, from the density at the nucleus by a straight line that is fitted to the measured shifts of 11 sites. Four of those are complex ions, which we calculated in salts of our own choice. We haven't compared this nucleus's calculated couplings with measured ones.", "The gradients are those of the magnetic state, whose order, uneven filling of the orbitals or slight distortion can give a site a gradient or an asymmetry that the structure's symmetry forbids.", "The remaining notes are on the crystal's structure and ground state.", "r²SCAN puts the magnetic metals Cr, Fe and Co too low in energy beside many of their compounds, so one that has been made can seem unstable, most of all where that element is among its competing phases.", "r²SCAN can give a metal moments that are too large, or that the real one lacks, and can choose the wrong order."], "caution": "The crystal's structure or ground state is in some doubt; see the notes after the results.", "structure": {"cell": {"a": 5.494, "b": 11.655, "c": 5.573}, "sites": [["Mg", "8j", 0.2462, 0.1671, 0], ["Fe", "4a", 0, 0, 0.25], ["Ru", "4b", 0.5, 0, 0.25], ["P", "8j", 0.237, 0.8912, 0]], "relaxed_in": "r²SCAN", "starting_structure": "a calculated one from the Alexandria database"}, "values": {"sites": {"Ru": {"isomer_shift_mm_per_s": -0.44, "quadrupole_coupling_mm_per_s": 0.32, "Vzz_1e21_V_per_m2": 4.12, "asymmetry": 0.57, "Vzz_axis": "along b", "contact_hyperfine_field_T": null}}}, "ground_state": {"method": "r²SCAN", "program": "dft", "energy_above_hull_meV_per_atom": 119, "magnetic_order": "antiferromagnetic"}, "notes_on_the_results": {"notes": ["At Ru the calculation gives a contact hyperfine field of zero.", "By Löwdin's projections, Ru's d orbitals hold 7.76 electrons, and dxy + dx²−y² − (dxz + dyz)/2 − dz² is −0.20, with z along the axis of Vzz. These counts move charge from anions to cations, so they compare only between sites with like neighbours, and to about 0.03 electron. A positive imbalance makes Vzz more positive, but uneven p orbitals, which aren't counted, often outweigh it.", "The remaining notes are on the crystal's structure and ground state.", "Against the structure on which the magnetic orders were first compared, the lowest one's relaxation strains the crystal by up to 1.1%."]}, "run_times": {"this_property": ["r²SCAN single point with electric field gradients, 2 runs (24 atoms, spin-polarised): 64 s (288 k-points) and 2.3 min (648 k-points) on 16 vCPUs (AMD EPYC).", "r²SCAN single point (24 atoms, 288 k-points, spin-polarised): 84 s on 16 vCPUs (AMD EPYC).", "Together these used 77 vCPU-minutes."]}}